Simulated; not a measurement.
{"formula": "SrN2", "space_group": "I4/mmm", "property": "surface energy and work function", "of": {"face": "(1 0 1)", "termination": "half a plane of Sr, with N at 1.31 Å beneath it as cut"}, "method": {"name": "r²SCAN on a slab", "program": "dft", "known_error": "In our r²SCAN tests on four faces of Fe and Ni, work functions were 0.25 to 1.0 eV too low, and Fe's mean surface energy matched measurement; other magnets' are untested."}, "notes": ["The slab was started in the crystal's magnetic order, and no other was tried at the face.", "The surface stress is rough: in our test on one face of a metal, it went from 0.8 to 1.9 N/m with the mesh and the thickness.", "The cut leaves half of one plane on each side, and a face that ends in a whole plane can have very different values.", "The cut breaks 35.4 Sr–N (2.52 to 2.78 Å) bonds per nm², for the two new faces together.", "The slab is bare and stoichiometric. A learned potential (PET-OMat) chose its cut and starting positions, from which r²SCAN relaxed it. A reconstruction may have been missed, and no other thickness was tried.", "The remaining notes are on the crystal's structure and ground state.", "The measured crystal that matches it was made under high pressure, and may be only metastable at normal pressure.", "r²SCAN makes azides too stable beside N₂. So an azide can seem stable though the real one would release energy by giving off N₂."], "caution": "The crystal's structure or ground state is in some doubt; see the notes after the results.", "values": {"surface_energy_J_per_m2": 1.08, "work_function_eV": 2.52, "tensile_surface_stress_averaged_over_directions_N_per_m": -0.1, "outer_atoms_move_out_from_slab_middle_A": {"Sr": -0.28}}, "structure": {"cell": {"a": 3.832, "c": 6.302}, "sites": [["Sr", "2a", 0, 0, 0], ["N", "4e", 0, 0, 0.4001]], "relaxed_in": "r²SCAN", "starting_structure": "a measured one from the Crystallography Open Database", "slab": {"atoms": 48, "thickness_A": 13.1, "surface_cell": {"a": 3.83, "b": 14.75, "gamma": 90.0}}}, "ground_state": {"method": "r²SCAN", "program": "dft", "energy_above_hull_meV_per_atom": 0, "magnetic_order": "antiferromagnetic"}, "notes_on_the_results": {"notes": ["Another cut of this face gives 1.04 J/m², as the mean of its two sides.", "The remaining notes are on the crystal's structure and ground state.", "Only some starts reach its moments, and DFT often gives such a metal moments that the real one lacks, so this one's may not be real.", "The ground state's bands, in r²SCAN, touch or overlap only slightly, and that functional can close a real gap."]}, "run_times": {"this_property": ["The learned potential PET-OMat, first guess at the structure, which DFT may not use (6 atoms): 10 s on 4 vCPUs (AMD EPYC).", "The learned potential PET-OMat, screening and relaxations of candidate slabs, 3 runs (at most 96 atoms): from 37 s (1 face) to 4.6 min (13 faces) on 16 vCPUs (AMD EPYC), summing to 6.7 min.", "r²SCAN relaxation in a fixed cell, 4 runs (spin-polarised, cell with vacuum): from 13 s (12 atoms, 100 k-points, 4 steps) to 5.3 min (48 atoms, 30 k-points, 7 steps) on 16 vCPUs (AMD EPYC), summing to 6.9 min.", "r²SCAN single point, 8 runs (spin-polarised): from 9 s (6 atoms, 2,475 k-points) to 5.2 min (48 atoms, 60 k-points, cell with vacuum) on 16 vCPUs (AMD EPYC), summing to 8.8 min.", "r²SCAN single point with band energies, 2 runs (spin-polarised, cell with vacuum): 21 s (12 atoms, 225 k-points, bands at 23 k-points) and 52 s (24 atoms, 90 k-points, bands at 22 k-points) on 16 vCPUs (AMD EPYC).", "Together these used 6.3 vCPU-hours.", "These runs were for 4 cuts of its faces together."]}}